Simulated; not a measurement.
{"formula": "KHg(SCN)3", "space_group": "P2_1/m", "property": "refractive index and optical absorption", "method": {"name": "r²SCAN by independent particles, moved to HSE06's gap, without excitons, local fields, phonons or spin–orbit coupling", "program": "dft", "known_error": "In our tests on 54 crystals with direct gaps over 1.2 eV, it missed the refractive index measured below the gap by 3% on average, while Abbe numbers were about a quarter too high, and absorption near the edge was often only half the measured."}, "notes": ["Local fields, which are strong in a molecule or a molecular ion, would lower the index most along its bonds, and can halve the birefringence. If p, d or f levels of Hg form a band edge, spin–orbit coupling mixes them, which can brighten a weak or forbidden transition, though not one that parity forbids, and can shrink the spread between polarisations.", "The onsets share the error of HSE06's gap. In our tests on 150 semiconductors to which it gave 1 to 4 eV, HSE06 missed the measured gap by 0.3 eV on average, and was up to about 1 eV too narrow in ionic ones.", "Coordinates of k are in the reciprocal axes of the conventional cell.", "The remaining notes are on the crystal's structure and ground state.", "The gap in r²SCAN is typically 20 to 30% too narrow, by our tests."], "structure": {"cell": {"a": 11.028, "b": 4.073, "c": 11.386, "beta": 115.49}, "sites": [["K", "2e", 0.2118, 0.25, 0.0957], ["Hg", "2e", 0.7753, 0.25, 0.3559], ["C", "2e", 0.4744, 0.25, 0.8559], ["C", "2e", 0.704, 0.25, 0.599], ["C", "2e", 0.9672, 0.25, 0.2146], ["N", "2e", 0.5874, 0.25, 0.8758], ["N", "2e", 0.7665, 0.25, 0.7118], ["N", "2e", 0.9405, 0.25, 0.1037], ["S", "2e", 0.0073, 0.25, 0.3726], ["S", "2e", 0.3145, 0.25, 0.829], ["S", "2e", 0.6063, 0.25, 0.4404]], "relaxed_in": "r²SCAN", "starting_structure": "a measured one from the Crystallography Open Database"}, "values": {"refractive_index_at_long_wavelengths": 1.94, "electronic_permittivity": 3.76, "refractive_index_at_589_nm": 2.02, "refractive_index_at_589_nm_by_polarisation": {"along b": 1.74, "perpendicular to the bc plane": 2.09, "along c": 2.19}, "birefringence_at_long_wavelengths": 0.397, "birefringence_at_589_nm": 0.446, "abbe_number": 15, "onset_of_direct_absorption_at_1_per_μm_eV": 3.23, "onset_above_band_gap_eV": 0.14, "onset_of_direct_absorption_at_10_per_μm_eV": 4.07, "direct_absorption_at_589_nm_per_μm": 0, "efficiency_of_an_ideal_solar_cell_0.5_μm_thick_by_direct_absorption_percent": 2.6}, "measured": ["Measured on KHg(SCN)3 (phase not stated): refractive index 1.843 (at 589 nm, middle principal value).", "Measured on KHg(CNS)3 (phase not stated): refractive index 1.735 (single crystal, at 589 nm, least principal value).", "Measured on KHg(SCN)3 (phase not stated): refractive index 1.88 (at 589 nm, greatest principal value).", "Measured on KHg(SCN)3 (phase not stated): refractive index 1.73 (at 589 nm, least principal value).", "Measured on KHg(SCN)3 (phase not stated): refractive index 1.82 (at 589 nm, middle principal value)."], "ground_state": {"method": "r²SCAN", "program": "dft", "energy_above_hull_meV_per_atom": 247, "magnetic_order": "none"}, "notes_on_the_results": {"notes": ["Every transition is moved up by 0.78 eV, which makes the least direct gap 3.18 eV, as in HSE06. The band gap in HSE06 is 3.08 eV, and without phonons nothing is absorbed between the two.", "The transition across r²SCAN's least direct gap, at the zone-boundary point k = (0, 0, 0.5), is weak: its Kane energy 2|p|²/m is 0.18 eV, as a mean over polarisations. The first transition at that point whose mean Kane energy is 1 eV or more lies 1.35 eV higher.", "Some polarisation reaches 1 per μm at 3.19 eV, and at 3.64 eV all of them do, a spread of 0.45 eV. The first polarisation lies along b and the last at 8° from a, 90° apart.", "Up to 10 eV, the mean ε₂, smoothed by 0.1 eV, has peaks of 6.3 at 5.1 eV and 7.5 at 6.9 eV.", "Sunlight (AM1.5G) offers 1.4 mA/cm² above the band gap of 3.08 eV, of which a film 500 nm thick on a mirror, with no reflection at its front, absorbs 1.0 by direct transitions. With only the radiative loss of a perfect absorber with that gap, a film's efficiency would be 2.6%."]}, "run_times": {"this_property": ["HSE06 single point with band energies (22 atoms, 20 k-points, bands at 4 k-points): 21 s on 32 vCPUs (AMD EPYC).", "r²SCAN single point with independent-particle optics (22 atoms, 40 k-points, 20-point k-mesh for the optics, 162 bands, k·p interpolation between the k-points): 79 s on 4 vCPUs (AMD EPYC).", "r²SCAN single point with independent-particle optics (22 atoms, 40 k-points, 1 k-point for the optics, 36 empty bands): 31 s on 4 vCPUs (AMD EPYC).", "Together these used 19 vCPU-minutes."]}}